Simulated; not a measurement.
{"formula": "SrAu2ZnGe", "space_group": "Imm2", "property": "Mössbauer parameters", "of": {"nucleus": "197Au"}, "method": {"name": "r²SCAN", "program": "dft", "known_error": "Those of linear gold(I) were 11 to 38% too small, and those of square-planar gold(III) up to 1.9 mm/s off, most of all where the measured one is near zero."}, "notes": ["Spin–orbit coupling is left out, which can move the gradients at and beside Au. In our tests it moved some heavy elements' by next to nothing, and Bi's in Bi₂Se₃ by over half.", "The line was fitted to shifts from −1.47 to +2.45 mm/s, so one outside that range may be further off."], "values": {"sites": {"Au1": {"isomer_shift_mm_per_s": null, "quadrupole_splitting_mm_per_s": -1.52, "Vzz_1e21_V_per_m2": -13.6, "asymmetry": 0.58, "Vzz_axis": "along c (towards a neighbouring Ge)"}, "Au2": {"isomer_shift_mm_per_s": null, "quadrupole_splitting_mm_per_s": -2.01, "Vzz_1e21_V_per_m2": -18.2, "asymmetry": 0.49, "Vzz_axis": "along b"}}}, "structure": {"cell": {"a": 4.444, "b": 4.506, "c": 10.737}, "sites": [["Sr", "2a", 0, 0, 0], ["Au", "2a", 0, 0, 0.3932], ["Au", "2b", 0, 0.5, 0.7338], ["Zn", "2b", 0, 0.5, 0.2546], ["Ge", "2a", 0, 0, 0.629]], "relaxed_in": "r²SCAN", "starting_structure": "a calculated one from the Alexandria database"}, "ground_state": {"method": "r²SCAN", "program": "dft", "energy_above_hull_meV_per_atom": 46, "magnetic_order": "none"}, "notes_on_the_results": {"notes": ["The parameters are for atoms at rest. Velocities are for the γ ray of 77.3 keV. The splitting has the sign of eQVzz, for the ground level's tabulated quadrupole moment Q of +547 mb (Stone, IAEA, INDC(NDS)-0833, 2021). A site's number counts its element's sites in the structure's order.", "At Au1 the isomer shift comes out as +4.27 mm/s.", "At Au2 the isomer shift comes out as +2.82 mm/s.", "By Löwdin's projections in the DFT code, Au1's d orbitals hold 9.70 electrons, and dxy + dx²−y² − (dxz + dyz)/2 − dz² is +0.04, with z along the axis of Vzz; Au2's d orbitals hold 9.68 electrons, and dxy + dx²−y² − (dxz + dyz)/2 − dz² is +0.07, with z along the axis of Vzz. These counts move charge from anions to cations, so they compare only between sites with like neighbours, and to about 0.03 electron. A positive imbalance makes Vzz more positive, but uneven p orbitals, which aren't counted, often outweigh it.", "The isomer shift is against a source in Pt, from the density at the nucleus by a straight line that is fitted to the measured shifts of 12 sites. It misses those by nearly a fifth of their range, so the shift isn't given as a value."]}, "run_times": {"this_property": ["r²SCAN single point with electric field gradients (5 atoms, 3,840 k-points): 93 s on 4 vCPUs (Intel Xeon).", "r²SCAN single point with electric field gradients on a coarser k-mesh as a check (5 atoms, 1,728 k-points): 32 s on 4 vCPUs (Intel Xeon).", "r²SCAN single point (5 atoms, 864 k-points): 38 s on 4 vCPUs (AMD EPYC).", "Together these used 11 vCPU-minutes."]}}